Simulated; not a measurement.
{"formula": "Pr2Ni2Cd", "space_group": "P4/mbm", "property": "surface energy and work function", "of": {"face": "(2 0 1)", "termination": "Ni, with Pr at 0.23 Å beneath it as cut"}, "method": {"name": "r²SCAN on a slab", "program": "our DFT code", "known_error": "In our r²SCAN tests, work functions were 0.2 eV too low on average and up to 0.7 (37 faces of 16 crystals), and five elements' mean surface energies within 21% of measurement; compounds' are untested."}, "notes": ["The slab has no spin, so any moment that Ni would take up at the face is left out.", "The surface stress is rough: in our test on one face of a metal, it went from 0.8 to 1.9 N/m with the mesh and the thickness.", "The cut breaks 14.8 Pr–Ni (2.93 to 2.97 Å), 12.3 Pr–Pr (3.82 to 3.92 Å), 9.9 Pr–Cd (3.37 Å) and 4.9 Ni–Cd (3.03 Å) bonds per nm², for the two new faces together.", "The slab is bare and stoichiometric. A learned potential (PET-OMat) chose its cut and starting positions, from which r²SCAN relaxed it. A reconstruction may have been missed, and no other thickness was tried.", "The remaining notes are on the crystal's structure and ground state.", "A real form can lie above another if it is made at high pressure or temperature. DFT can also misrank two forms, as r²SCAN puts rutile above anatase, and hcp Co above bcc.", "Pr is calculated as trivalent, with its 4f electrons held in the core, so their moment and levels are left out. Its PAW file is pslibrary's, regenerated with an added f projector that was set by agreement with VASP."], "values": {"surface_energy_J_per_m2": 1.0, "work_function_eV": 3.06, "tensile_surface_stress_averaged_over_directions_N_per_m": 0.7, "outer_atoms_move_out_from_slab_middle_A": {"Ni": -0.36}}, "structure": {"cell": {"a": 7.536, "c": 3.847}, "sites": [["Pr", "4g", 0.1791, 0.6791, 0], ["Ni", "4h", 0.3863, 0.8863, 0.5], ["Cd", "2b", 0, 0, 0.5]], "relaxed_in": "r²SCAN", "starting_structure": "a measured one from the Crystallography Open Database", "slab": {"atoms": 40, "thickness_A": 10.8, "surface_cell": {"a": 7.54, "b": 10.77, "gamma": 90.0}}}, "ground_state": {"method": "r²SCAN", "program": "our DFT code", "energy_above_hull_meV_per_atom": 22, "magnetic_order_without_4f_moments": "none"}, "notes_on_the_results": {"notes": ["The remaining notes are on the crystal's structure and ground state.", "The crystal lies 22 meV per atom above another structure of this formula, one built by analogy with a form of La₂Ni₂Cd, in space group Cmmm."]}, "run_times": {"this_property": ["The learned potential PET-OMat, first guess at the structure, which DFT may not use (10 atoms): 10 s on 4 vCPUs (AMD EPYC).", "The learned potential PET-OMat, screening and relaxations of candidate slabs, 3 runs (at most 112 atoms): from 43 s (1 face) to 2.9 min (11 faces) on 16 vCPUs (AMD EPYC), summing to 4.5 min.", "Our DFT code, r²SCAN relaxation in a fixed cell, 5 runs (cell with vacuum): from 67 s (20 atoms, 50 k-points, 4 steps) to 2.2 min (30 atoms, 40 k-points, 5 steps) on 16 vCPUs, summing to 8.2 min.", "Our DFT code, r²SCAN single point, 9 runs: from 17 s (10 atoms, 1,080 k-points) to 2.3 min (30 atoms, 90 k-points, cell with vacuum) on 16 vCPUs, summing to 12 min.", "Together these used 6.6 vCPU-hours.", "These runs were for 5 cuts of its faces together."]}}